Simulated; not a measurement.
{"formula": "CaLa8Co2", "space_group": "C2/m", "property": "orbital make-up of the electronic states", "method": {"name": "r²SCAN, with Löwdin's projections of the states", "program": "our DFT code", "known_error": "In our tests on 61 crystals, our DFT code and VASP agreed within 0.05 eV on a centre and 1 point on a share nine times in ten, but another choice of orbitals often changes a share by 10 to 60% of itself, and typically moves a centre by 0.1 eV, or by 0.3 for an early metal's d and 0.7 for a metal's p."}, "notes": ["Our DFT code projects the states on free atoms' orbitals, made orthogonal by Löwdin's method, and our own script averages over energy, so counts and shares are approximate.", "A shell's centre is the mean energy of the middle 80% of its filled states, over all its element's atoms, and its marks are the means around their 10% and 90% points. Its count includes its share of the bonds, so a formally empty shell has one too.", "Energies are from the Fermi level, and states are counted down to −12 eV, or −17 for La 5d. A shell may have gaps between its marks, so its centre is a mean and needn't be a level. Weight in a distant band can pull a mark far out, and the centre too.", "Densities of states are of both spins, and are converged to about 5%, except beside narrow peaks and in dips. Those at the Fermi level are averaged over about 0.1 eV, so beside a steep edge they take in its tail.", "The rest of the states lies in shells that aren't named, such as most elements' outer s, or in no orbital, as between the atoms. Most metals' empty p shells aren't projected on, so their neighbours' counts and shares take in part of that weight.", "The empty d shell of Ca is projected on for the shares, and not for the counts.", "The d shells of Ca and La are wide enough to take in part of the neighbours' states, so their weight in the filled states and at the Fermi level can be too high.", "The f shell of La is empty in the free atom, so its count is mixed in from other states, and its weight in the filled states and at the Fermi level depends much on the projection.", "The remaining notes are on the crystal's structure and ground state.", "r²SCAN puts the magnetic metals Cr, Fe and Co too low in energy beside many of their compounds, so one that has been made can seem unstable, most of all where that element is among its competing phases."], "values": {"filled_shells": {"La 5d": {"electrons_per_atom": 2.4, "centre_eV": -1.2, "lower_mark_eV": -2.4, "upper_mark_eV": -0.3}, "La 4f": {"electrons_per_atom": 0.1, "centre_eV": -1.17, "lower_mark_eV": -2.2, "upper_mark_eV": -0.2}, "Co 3d": {"electrons_per_atom": 7.9, "centre_eV": -1.72, "lower_mark_eV": -2.2, "upper_mark_eV": -0.9}}, "states_at_the_fermi_level_per_eV_per_atom": 0.94, "mean_states_per_eV_per_atom_in_ranges_from_the_fermi_level": {"−1.5 to 0 eV": 1.24, "−0.3 to 0 eV": 1.02, "0 to 0.3 eV": 0.9, "0 to 1.5 eV": 1.46}, "shares_at_the_fermi_level_percent": {"La 5d": 67, "Co 3d": 9, "La 4f": 7, "Ca 3d": 5, "the rest": 13}, "states_at_the_fermi_level_per_eV_per_atom_of_its_element": {"Ca 3d": 0.5, "La 5d": 0.86, "La 4f": 0.085, "Co 3d": 0.44}}, "structure": {"cell": {"a": 14.757, "b": 7.241, "c": 6.719, "beta": 93.07}, "sites": [["Ca", "2a", 0, 0, 0], ["La", "4i", 0.2272, 0, 0.8909], ["La", "4i", 0.4222, 0, 0.1863], ["La", "8j", 0.1298, 0.233, 0.4175], ["Co", "4i", 0.2718, 0, 0.3227]], "relaxed_in": "r²SCAN", "starting_structure": "a calculated one from the Alexandria database"}, "ground_state": {"method": "r²SCAN", "program": "our DFT code", "energy_above_hull_meV_per_atom": 67, "magnetic_order": "none"}, "notes_on_the_results": {"notes": ["Within 1.5 eV of the Fermi level the density of states, per eV and atom and averaged over about 0.1 eV, is highest (2.41) at the upper end of that range. Within 1.5 eV of the Fermi level it is lowest (0.86) at +0.15 eV."]}, "run_times": {"this_property": ["Our DFT code, r²SCAN single point with density of states, 2 runs (11 atoms, 6×6×6 k-mesh, 10×10×10 k-mesh for the density of states): 49 to 54 s each on 16 vCPUs (AMD EPYC).", "Of these, the runs added for the analysis of the shells (methods run: r²SCAN) used 13 vCPU-minutes.", "Of these, the runs added for the analysis of the Fermi level (methods run: r²SCAN) used 14 vCPU-minutes.", "A calculation may also rest on runs that weren't added for it."]}}